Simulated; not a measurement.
{"material": "amorphous Ge₁₉Te₇₃Se₈", "nominal_atomic_percent": {"Ge": 19.0, "Se": 8.0, "Te": 73.0}, "how_its_cells_were_made": "A learned potential (a NEP) cooled 6 melts of about 100 atoms (starting temperature 1200 K) at 0.7 K/ps, under 0.3 GPa, and another, PET-MAD, annealed them. VASP, in r²SCAN+rVV10 without spin, then relaxed each glass's atoms and volume at 0 K. The melts were cooled under a load, which was chosen to bring six trial glasses near their measured densities. So fast a quench leaves more disorder than a real glass has, and the composition may really crystallise or unmix.", "cells": 5, "density": {"method": "The volume that VASP's r²SCAN+rVV10 gave after the learned potential's quench.", "known_error": "It was about 4% under the measured density in 32 chalcogenide glasses and films.", "g_per_cm3": 5.31}, "thermal_conductivity": {"method": "Calculated by the harmonic theory of Allen and Feldman, in r²SCAN+rVV10 without spin, by our plane-wave PAW DFT code. That relaxed each cell's atoms again at its volume, to 0.003 eV/Å, and found its force constants by perturbation theory, at 300 eV and Γ. They were interpolated to 4×4×4 wavevectors, with the long-ranged forces of the Born charges. Those forces are left out in cells 2, 3, 4 and 5, and the levels there are smeared by 0.05 eV. A mode's diffusivity sums its couplings to the others by the heat flux, and we gave that sum's delta function a Gaussian's standard deviation of 0.27 meV, which is four spacings of the lower half of the modes. The modes have Bose–Einstein statistics, and the structure is frozen at every temperature. Anharmonicity, the long free paths of sound waves, any electrons' heat and a film's interfaces are left out.", "known_error": "It usually reads low, and it failed its check on changes. For about 35 chalcogenide glasses and films at room temperature, it gave a median of about 0.75 of the measured value, and 0.6 to 1.15 for eight in ten. Most bulk selenides read about 0.7, as did Ge₂Sb₂Te₅, the best-measured film, while one laboratory's films and two Te-rich glasses mostly read high. It followed the changes among bulk Ge–Ga–Se glasses, but among like tellurides it did worse than assuming none. Other temperatures are unchecked, and many such glasses soften or crystallise below 600 K.", "numerical_tests": "In tests on about ten chalcogenide cells, another k-point moved the value at 300 K by up to 4%, and the recommended 500 eV by about 1% at most. Leaving out the Born charges' forces lowered it by 2 to 6%. VASP's force constants, with our own sum, gave 7% more in one cell. Twice the atoms moved GeSe₂'s by −1 ± 3%.", "cautions": ["Some of these results are doubtful; see the notes after them."], "at_300_k_w_per_m_k": 0.121, "its_standard_error_over_the_cells": 0.002, "by_cell_at_300_k_w_per_m_k": {"1": 0.117, "2": 0.121, "3": 0.126, "4": 0.115, "5": 0.125}, "thermal_diffusivity_at_300_k_mm2_per_s": 0.106, "by_temperature_w_per_m_k": {"100 K": 0.115, "150 K": 0.118, "200 K": 0.12, "250 K": 0.12, "300 K": 0.121, "400 K": 0.121, "500 K": 0.121, "600 K": 0.121}, "notes_on_the_results": {"cautions": ["In cell 3, some interpolated modes away from Γ are imaginary, and are left out.", "Cell 2: Its response to a field was very uneven, or off by over 10% by the program's estimate, so it was run again without the field."]}}, "minimum_thermal_conductivity": {"method": "Cahill and Pohl's formula, for comparison, with the speeds of sound from Voigt's averages of VASP's r²SCAN+rVV10 elastic constants. For those a learned potential proposed how the ions follow a strain.", "known_error": "It reads high. For about 35 chalcogenides, the value at 300 K was a median 1.3 times the measured one, and 1.1 to 2.1 for eight in ten. Such cells' Young's moduli average about 14% under the measured ones, so the speeds are probably a little low.", "longitudinal_and_transverse_speeds_km_per_s": [2.08, 1.11], "at_300_k_w_per_m_k": 0.22, "at_high_temperature_w_per_m_k": 0.22}, "thermodynamics": {"method": "Our harmonic sums over the same r²SCAN+rVV10 modes of our DFT code, at constant volume.", "known_error": "They weren't checked against measurements. They leave out anharmonicity, expansion, the glass transition and the configurational entropy.", "heat_capacity_j_per_g_k": {"100 K": 0.176, "150 K": 0.197, "200 K": 0.206, "250 K": 0.211, "300 K": 0.214, "400 K": 0.216, "500 K": 0.218, "600 K": 0.218}, "vibrational_entropy_at_300_k_j_per_k_and_mole_of_atoms": 48.5, "zero_point_energy_mev_per_atom": 19.7}, "vibrations": {"method": "Our sums over the same harmonic r²SCAN+rVV10 modes and Allen–Feldman diffusivities of our DFT code, with the cells pooled. A participation ratio is 1 where all atoms share a mode's energy equally.", "known_error": "They weren't checked against measurements. In four cells of various glasses, VASP's wavenumbers agreed within about 5 cm⁻¹ (root mean square). So small a cell describes the lowest band poorly, and overstates a localised mode's participation ratio.", "columns": ["per cent of the modes", "their mean diffusivity in mm²/s", "per cent of the conductivity at 300 K", "their mean participation ratio at Γ", "per cent of the infrared intensity at Γ, by the Born charges of cell 1"], "by_wavenumber_per_cm": {"0 to 20": [4.2, 0.42, 17.0, 0.41, 0.7], "20 to 40": [12.8, 0.239, 29.6, 0.45, 4.6], "40 to 60": [15.6, 0.166, 25.0, 0.45, 7.8], "60 to 80": [15.8, 0.113, 17.2, 0.44, 12.0], "80 to 100": [10.0, 0.06, 5.8, 0.3, 10.6], "100 to 120": [4.3, 0.026, 1.1, 0.13, 6.6], "120 to 140": [6.7, 0.024, 1.5, 0.14, 9.2], "140 to 160": [7.1, 0.019, 1.2, 0.13, 7.2], "160 to 180": [5.9, 0.01, 0.5, 0.08, 4.8], "180 to 200": [3.2, 0.003, 0.1, 0.05, 4.5], "200 to 220": [5.1, 0.01, 0.4, 0.07, 12.6], "220 to 240": [4.7, 0.01, 0.4, 0.06, 12.3], "240 to 260": [2.4, 0.004, 0.1, 0.06, 4.9], "260 to 280": [1.5, 0.003, 0.0, 0.04, 2.0], "280 to 300": [0.7, 0.002, 0.0, 0.05, 0.2]}}, "notes_on_the_results": {"remarks": ["One melt gave no relaxation. The relaxation stalled."]}, "run_times": ["r²SCAN+rVV10 relaxation, perturbation theory with a field and Allen–Feldman sums in our DFT code, 2 runs (100 atoms): 3,507 to 3,595 s each on 16 vCPUs (AMD EPYC).", "r²SCAN+rVV10 relaxation, perturbation theory and Allen–Feldman sums in our DFT code, 4 runs (100 atoms): 3,304 to 3,632 s each on 16 vCPUs (AMD EPYC)."]}